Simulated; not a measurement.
{"formula": "Cr3Ti(PO4)6", "space_group": "P1", "property": "relaxed structure and formation energy", "method": {"name": "r²SCAN+U (U = 1 eV on Cr and 1.4 eV on Ti)", "program": "dft", "known_error": "On oxides and halides with a U in our tests, it missed measured formation enthalpies by 0.03 eV per atom and volumes by 1% on average. Its competing phases and elements may have used any of our builds. Put on one zero, their energies agreed within 0.13 meV per atom in nine of ten, but about one magnetic run in fifty ended in another state."}, "notes": ["A learned potential took the relaxation's first steps, and DFT finished it. No distortion of lower symmetry was looked for, except any that an order of spins or orbitals brings, so the crystal may be unstable against one.", "The hull is built from a list of measured and predicted phases of these elements, in the same method. Most of those were relaxed by a learned potential and then loosely by DFT, which in a few left the potential's cell as it was.", "The energies of the metals with a U, and of O₂, F₂ and Cl₂, each have a shift that is fitted to measured formation enthalpies.", "A label such as Cr1 counts that element's sites, in the structure's order.", "The formation energy is relative to Cr's fitted energy, Ti's fitted energy, black P (measured enthalpies usually start from red P or else from white P, which lies higher) and O₂'s fitted energy.", "r²SCAN+U can choose the wrong magnetic order, or give one to a crystal that really has none.", "With a U, an order of the d orbitals can distort a crystal far more than it really does."], "caution": "Some of these results are doubtful; see the notes after them.", "structure": {"cell": {"a": 8.248, "b": 8.262, "c": 8.586, "alpha": 118.35, "beta": 90.34, "gamma": 119.78}, "sites": [["Cr", "1a", 0, 0, 0], ["Cr", "1a", 0.2189, 0.4371, 0.6523], ["Cr", "1a", 0.7203, 0.4444, 0.1627], ["Ti", "1a", 0.5037, 0.0067, 0.5069], ["P", "1a", 0.102, 0.9402, 0.3344], ["P", "1a", 0.3265, 0.9405, 0.8319], ["P", "1a", 0.3935, 0.4976, 0.3352], ["P", "1a", 0.6131, 0.5067, 0.8287], ["P", "1a", 0.8381, 0.23, 0.3302], ["P", "1a", 0.8933, 0.2244, 0.8343], ["O", "1a", 0.0385, 0.4017, 0.485], ["O", "1a", 0.0409, 0.915, 0.1496], ["O", "1a", 0.0477, 0.3945, 0.8], ["O", "1a", 0.09, 0.1197, 0.4946], ["O", "1a", 0.1222, 0.8875, 0.8503], ["O", "1a", 0.237, 0.2822, 0.1553], ["O", "1a", 0.3057, 0.9837, 0.3603], ["O", "1a", 0.3357, 0.7475, 0.8009], ["O", "1a", 0.341, 0.9656, 0.6676], ["O", "1a", 0.386, 0.689, 0.3616], ["O", "1a", 0.3905, 0.4782, 0.5021], ["O", "1a", 0.4035, 0.4524, 0.7947], ["O", "1a", 0.4874, 0.1525, 0.0139], ["O", "1a", 0.5949, 0.5449, 0.3063], ["O", "1a", 0.623, 0.3257, 0.6685], ["O", "1a", 0.6684, 0.5301, 0.012], ["O", "1a", 0.6847, 0.0653, 0.3712], ["O", "1a", 0.7, 0.0454, 0.6759], ["O", "1a", 0.7597, 0.728, 0.8492], ["O", "1a", 0.7683, 0.3635, 0.3157], ["O", "1a", 0.8586, 0.0972, 0.1433], ["O", "1a", 0.8601, 0.3527, 0.0167], ["O", "1a", 0.9561, 0.7203, 0.3166], ["O", "1a", 0.9704, 0.0995, 0.8607]], "relaxed_in": "r²SCAN+U (U = 1 eV on Cr and 1.4 eV on Ti)", "before_relaxation": {"source": "a calculated one from the Alexandria database", "space_group": "R3", "cell": {"a": 8.589, "c": 21.742}, "sites": [["Cr", "3a", 0, 0, 0], ["Cr", "3a", 0, 0, 0.2156], ["Cr", "3a", 0, 0, 0.4997], ["Ti", "3a", 0, 0, 0.7169], ["P", "9b", 0.0007, 0.2857, 0.6072], ["P", "9b", 0.0036, 0.7193, 0.1079], ["O", "9b", 0.0231, 0.1915, 0.2691], ["O", "9b", 0.0247, 0.1997, 0.5487], ["O", "9b", 0.0285, 0.8305, 0.7673], ["O", "9b", 0.0307, 0.8309, 0.0497], ["O", "9b", 0.1594, 0.6901, 0.8331], ["O", "9b", 0.1617, 0.4713, 0.3311], ["O", "9b", 0.167, 0.4752, 0.6122], ["O", "9b", 0.1689, 0.6954, 0.1134]]}}, "values": {"formation_energy_eV_per_atom": -2.292, "energy_above_hull_meV_per_atom": 75, "band_gap_eV": 0.19, "gap_is_direct": false, "least_direct_gap_eV": 0.21, "density_g_per_cm3": 3.03, "volume_Å3_per_atom": 12.47, "magnetic_order": "ferromagnetic", "kind_of_order_is_decided_in_this_method": true, "net_moment_μB_per_formula_unit": 4.0, "dimensions_of_bonding": 3, "is_polar": true, "nearest_neighbours_Å": {"P–O": 1.51, "Cr–O": 1.78, "Ti–O": 1.91}, "neighbours": {"Cr1 and Cr3": "6 O at 1.78 to 1.89 Å [CrO₆ octahedron, angles 86 to 93°]", "Cr2": "6 O at 1.86 to 1.93 Å [CrO₆ octahedron, angles 87 to 94°]", "Ti": "6 O at 1.91 to 1.96 Å [TiO₆ octahedron, angles 87 to 95°]", "P1, P2, P3, P4, P5 and P6": "4 O at 1.51 to 1.56 Å", "O1, O2, O3, O4, O5, O6, O8, O11, O12, O13, O14, O16, O19, O20, O21, O22, O23 and O24": "1 P at 1.51 to 1.56 Å and 1 Cr at 1.78 to 1.93 Å (P–O–Cr 138 to 158°)", "O7, O9, O10, O15, O17 and O18": "1 P at 1.52 to 1.53 Å and 1 Ti at 1.91 to 1.96 Å (P–O–Ti 142 to 149°)"}, "lowest_mixture_of_other_formulas": [{"formula": "CrPO4", "space_group": "Imma", "share_of_atoms": 0.353, "formation_energy_eV_per_atom": -2.47, "structure_is_from": "the Materials Project"}, {"formula": "TiP2O7", "space_group": "P2_1/c", "share_of_atoms": 0.294, "formation_energy_eV_per_atom": -2.761, "structure_is_by_analogy": true}, {"formula": "Cr2P4O13", "space_group": "P2_1/c", "share_of_atoms": 0.279, "formation_energy_eV_per_atom": -2.445, "structure_is_from": "the Materials Project"}, {"formula": "O2", "share_of_atoms": 0.073}], "energy_above_that_mixture_meV_per_atom": 75}, "notes_on_the_results": {"notes": ["The crystal's relaxation moved far from the starting structure.", "The crystal's relaxation began in space group R3 with 34 atoms in the primitive cell, and didn't keep that symmetry.", "Through its 6 O, each Cr shares corners with 6 P. Through its 6 O, Ti shares corners with 6 P. Through its 4 O, each P shares corners with 3 Cr and 1 Ti.", "No other structure of this formula was found to lie lower.", "The starting structure's symmetry leaves electrons in a partly filled degenerate level, so strains that split it were tried too, and led to this state.", "Occupations of the d shells' natural orbitals, out of 1 for each spin, with U = 1 eV on Cr and 1.4 eV on Ti: Cr2, majority 0.95, 0.93, 0.47, 0.37, 0.34 and minority 0.30, 0.29, 0.18, 0.13 × 2; Cr1, majority 0.92, 0.62, 0.56, 0.39, 0.36 and minority 0.34, 0.33, 0.23, 0.22, 0.18; Cr3, majority 0.94, 0.62, 0.53, 0.40, 0.36 and minority 0.34, 0.32, 0.23, 0.22, 0.18; Ti, 0.27 × 2, 0.17, 0.16 × 2 in both spins.", "The electrons with a U may settle in several states, and this is the lowest that a search found in this cell. The orbitals with a U have less symmetry than the starting structure, and the atoms were free to follow.", "The band gap is indirect, from a point near k = (0.09, −0.35, 0.56) to a point near k = (0.14, −0.67, 0.24). At their nearest, the two edges' k-points lie 0.23 Å⁻¹ apart. Both edges of the gap belong to the majority spin. The least direct gap within one spin lies at a point near k = (0.13, 0.36, −0.68). Here k is in the reciprocal axes of the conventional cell.", "In our tests on oxides of tetravalent or pentavalent Cr, so narrow a gap in r²SCAN with a U was typically a quarter of HSE06's. So it may be several times too narrow, though the only one that we could set against measurement was too wide."]}, "run_times": {"relaxation_and_ground_state": ["The learned potential PET-OMat, first guess at the structure, which DFT may not use (34 atoms): 16 s on 4 vCPUs (AMD EPYC).", "r²SCAN+U single point, 58 runs: from 10 s (34 atoms, 4×4×4 k-mesh, light settings) to 5.2 min (68 atoms, 32 k-points, spin-polarised, light settings) on 16 vCPUs (AMD EPYC), summing to 62 min.", "r²SCAN+U search for the lowest filling of the orbitals, 3 runs (34 atoms, spin-polarised, light settings): from 59 s (8 k-points) to 5.4 min (9 k-points) on 4 vCPUs (AMD EPYC), summing to 11 min.", "r²SCAN+U relaxation, 11 runs (spin-polarised): from 46 s (34 atoms, 4×4×4 k-mesh, 6 steps) to 9.5 min (68 atoms, 24 k-points, 16 steps) on 16 vCPUs (AMD EPYC), summing to 48 min.", "r²SCAN+U single point, 3 runs (spin-polarised, light settings): from 36 s (34 atoms, 4×4×4 k-mesh) to 5.8 min (68 atoms, 32 k-points) on 16 vCPUs (AMD EPYC), summing to 8.0 min.", "r²SCAN+U single point with band energies, 3 runs (34 atoms, 5×5×5 k-mesh, spin-polarised): from 84 s (bands at 15 k-points) to 3.5 min (bands at 231 k-points) on 16 vCPUs (AMD EPYC), summing to 7.5 min.", "Together these used 34 vCPU-hours."]}}